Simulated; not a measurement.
{"formula": "Bi2WO6", "space_group": "P4_2/mnm", "property": "effective masses", "method": {"name": "r²SCAN without spin–orbit coupling or phonons, as the bare bands' conductivity masses, averaged over each edge's carriers at 300 K", "program": "The DFT code and BoltzTraP2 26.3.1", "known_error": "Without spin–orbit coupling, masses in compounds of Tl, Pb, Bi, Po or At can be far off, and in our tests on two lead chalcogenides were about four times the measured ones or more."}, "notes": ["A carrier's mass is the harmonic mean over directions.", "The distance to the next band is the least at one k-point, among the states within 0.1 eV of the edge.", "Spin–orbit coupling on its heavy atoms can change the masses markedly.", "The remaining notes are on the crystal's structure and ground state.", "The gap in r²SCAN is typically 20 to 30% too narrow, by our tests.", "With spin–orbit coupling a gap in r²SCAN is usually too narrow, so it needn't be nearer the real one than the gap without."], "caution": "The crystal's structure or ground state is in some doubt; see the notes after the results.", "values": {"electron_mass_mₑ": 0.62, "electron_masses_by_direction_mₑ": {"in the ab plane": 0.49, "along c": 1.4}, "electron_density_of_states_mass_mₑ": 1.1, "effective_density_of_conduction_states_at_300_K_per_cm3": 2.9e+19, "conduction_bottom_at": "M", "distance_to_the_next_conduction_band_eV": 0.0, "hole_mass_mₑ": 0.54, "hole_masses_by_direction_mₑ": {"in the ab plane": 1.9, "along c": 0.22}, "hole_density_of_states_mass_mₑ": 0.84, "effective_density_of_valence_states_at_300_K_per_cm3": 1.9e+19, "valence_top_at": "Γ", "distance_to_the_next_valence_band_eV": 0.16}, "structure": {"cell": {"a": 5.035, "c": 10.352}, "sites": [["Bi", "4e", 0, 0, 0.3363], ["W", "2a", 0, 0, 0], ["O", "4f", 0.2751, 0.2751, 0], ["O", "8j", 0.3189, 0.3189, 0.363]], "relaxed_in": "r²SCAN", "starting_structure": "a calculated one from the Alexandria database"}, "ground_state": {"method": "r²SCAN", "program": "dft", "energy_above_hull_meV_per_atom": 128, "magnetic_order": "none"}, "notes_on_the_results": {"notes": ["Two bands meet at the conduction bottom, to within 5 meV.", "The remaining notes are on the crystal's structure and ground state.", "The crystal lies 128 meV per atom above another structure of this formula, a measured one (COD 2108252) in space group Pca2_1."]}, "run_times": {"this_property": ["r²SCAN single point with band energies (18 atoms, 75 k-points, bands at 30 k-points): 14 s on 4 vCPUs (AMD EPYC).", "r²SCAN single point with band energies, 5 runs (18 atoms, 75 k-points): from 11 s (bands at 253 k-points) to 17 s (bands at 320 k-points) on 16 vCPUs (AMD EPYC), summing to 72 s.", "BoltzTraP2, band interpolation and Boltzmann transport (18 atoms, 4 bands, 659 irreducible k-points): 8 s on 4 vCPUs (AMD EPYC).", "Together these used 21 vCPU-minutes."]}}